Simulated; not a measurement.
{"formula": "LaNi5Zn7", "space_group": "Imm2", "property": "Bader charges", "method": {"name": "r²SCAN, with Bader's analysis of the density", "program": "our DFT code", "known_error": "In our tests on over 100 crystals, our DFT code's and VASP's mean charges of an element differed by 0.01 e in the median, and by about 0.3 e at most, in perchlorates, where our DFT code's match a calculation with all the electrons."}, "notes": ["Sites are numbered by element in the order of the structure's list, and are given only where an element's atoms differ by 0.05 e or more.", "A Bader charge is not an oxidation state: in a salt it's usually smaller, and in an alloy it also counts how the atoms share the space.", "Our own script averages the atoms' charges, and gives any maximum of the density on a bond between two like atoms of a non-metal or metalloid to those atoms.", "Electrons between the atoms, as in an electride, count as an atom's unless the density has a maximum there."], "values": {"mean_charges_e": {"La": 1.44, "Ni": -0.37, "Zn": 0.06}, "charges_of_unlike_sites_e": {"Zn1": 0.08, "Zn2": 0.13, "Zn3": -0.01, "Zn4": 0.01, "Zn5": 0.1}, "mean_basin_volumes_Å3": {"La": 19.7, "Ni": 13.3, "Zn": 13.5}}, "structure": {"cell": {"a": 4.965, "b": 8.571, "c": 8.485}, "sites": [["La", "2a", 0, 0, 0], ["Ni", "2b", 0, 0.5, 0.2851], ["Ni", "8e", 0.2486, 0.2508, 0.765], ["Zn", "2a", 0, 0, 0.3548], ["Zn", "2a", 0, 0, 0.6599], ["Zn", "2b", 0, 0.5, 0.7474], ["Zn", "4d", 0, 0.2772, 0.5116], ["Zn", "4d", 0, 0.3514, 0.0265]], "relaxed_in": "r²SCAN", "starting_structure": "a calculated one from the Alexandria database"}, "ground_state": {"method": "r²SCAN", "program": "our DFT code", "energy_above_hull_meV_per_atom": 43, "magnetic_order": "none"}, "run_times": {"this_property": ["Our DFT code, r²SCAN single point with Bader charges (13 atoms, 500 k-points): 25 s on 16 vCPUs (AMD EPYC)."]}}